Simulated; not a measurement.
{"formula": "TlCaMnCl6", "space_group": "P-3", "property": "relaxed structure and formation energy", "method": {"name": "r²SCAN+U+rVV10 (U = 1.7 eV on Mn)", "program": "our DFT code", "known_error": "On oxides and halides with a U in our tests, it missed measured formation enthalpies by 0.03 eV per atom and volumes by 2% on average. Its competing phases and elements may have used any of our builds. Put on one zero, their energies agreed within 0.13 meV per atom in nine of ten, but about one magnetic run in fifty ended in another state."}, "notes": ["A learned potential took the relaxation's first steps, and DFT finished it. No distortion of lower symmetry was looked for, except any that an order of spins or orbitals brings, so the crystal may be unstable against one.", "The values with spin–orbit coupling rest on a further run, with no atom moved and the spins started along c. All the others leave it out. In our tests on six compounds, our DFT code and VASP differed by 0.01 eV per atom on average in the coupling's effect on the formation energy.", "The hull is built from a list of measured and predicted phases of these elements, in the same method. Most of those were relaxed by a learned potential and then loosely by DFT, which in a few left the potential's cell as it was.", "The energies of the metals with a U, and of O₂, F₂ and Cl₂, each have a shift that is fitted to measured formation enthalpies.", "A label such as Tl1 counts that element's sites, in the structure's order.", "The formation energy is relative to hcp Tl, fcc Ca, Mn's fitted energy and Cl₂'s fitted energy.", "Our list of phases has no other structure of this formula, so none was compared.", "In our tests on five chlorides and bromides, the gap in r²SCAN with a U was up to 1.5 eV too narrow.", "r²SCAN+U+rVV10 can choose the wrong magnetic order, or give one to a crystal that really has none."], "caution": "Some of these results are doubtful; see the notes after them.", "structure": {"cell": {"a": 6.766, "c": 12.338}, "sites": [["Tl", "1a", 0, 0, 0], ["Tl", "1b", 0, 0, 0.5], ["Ca", "2d", "1/3", "2/3", 0.2265], ["Mn", "2d", "1/3", "2/3", 0.7489], ["Cl", "6g", 0.0087, 0.3783, 0.6509], ["Cl", "6g", 0.0337, 0.6888, 0.8848]], "relaxed_in": "r²SCAN+U+rVV10 (U = 1.7 eV on Mn)", "before_relaxation": {"source": "a calculated one from the Alexandria database", "space_group": "P-31c", "cell": {"a": 6.8, "c": 13.549}, "sites": [["Tl", "2b", 0, 0, 0], ["Ca", "2c", "1/3", "2/3", 0.25], ["Mn", "2d", "2/3", "1/3", 0.25], ["Cl", "12i", 0.0378, 0.3883, 0.6457]]}}, "values": {"formation_energy_eV_per_atom": -1.727, "energy_above_hull_meV_per_atom": 58, "band_gap_eV": 1.05, "gap_is_direct": false, "least_direct_gap_eV": 1.15, "density_g_per_cm3": 3.48, "volume_Å3_per_atom": 27.18, "magnetic_order": "antiferromagnetic", "kind_of_order_is_decided_in_this_method": true, "net_moment_μB_per_formula_unit": 0.0, "formation_energy_with_spin_orbit_eV_per_atom": -1.711, "band_gap_with_spin_orbit_eV": 1.05, "dimensions_of_bonding": 3, "is_polar": false, "nearest_neighbours_Å": {"Mn–Cl": 2.41, "Tl–Cl": 2.64, "Ca–Cl": 2.65}, "neighbours": {"Tl1": "6 Cl at 2.64 Å [TlCl₆ octahedron, angles 86 to 94°]", "Tl2": "6 Cl at 3.14 Å [TlCl₆ octahedron]", "Ca": "6 Cl (3 at 2.65 and 3 at 2.80 Å) [CaCl₆ octahedron, angles 80 to 98°]", "Mn": "6 Cl (3 at 2.41 and 3 at 2.69 Å) [MnCl₆ octahedron, uneven bonds, angles 85 to 97°]", "Cl1": "1 Mn at 2.41 Å, 1 Ca at 2.65 Å and 1 Tl at 3.14 Å", "Cl2": "1 Tl at 2.64 Å, 1 Mn at 2.69 Å and 1 Ca at 2.80 Å"}, "shortest_distances_of_other_pairs_Å": {"Ca–Mn": 3.92}, "lowest_mixture_of_other_formulas": [{"formula": "CaCl2", "space_group": "Pbca", "share_of_atoms": 0.333, "formation_energy_eV_per_atom": -2.734, "structure_is_by_analogy": true}, {"formula": "TlMnCl3", "space_group": "Pnma", "share_of_atoms": 0.278, "formation_energy_eV_per_atom": -1.48, "structure_is_from": "the Materials Project"}, {"formula": "TlCl3", "space_group": "C2/m", "share_of_atoms": 0.222, "formation_energy_eV_per_atom": -0.855, "structure_is_from": "the Materials Project"}, {"formula": "MnCl2", "space_group": "R-3m", "share_of_atoms": 0.167, "formation_energy_eV_per_atom": -1.635, "structure_is_from": "the Materials Project"}], "energy_above_that_mixture_meV_per_atom": 58}, "notes_on_the_results": {"notes": ["The crystal's relaxation began in space group P-31c with 18 atoms in the primitive cell, and didn't keep that symmetry.", "Through its 6 Cl, each Tl shares corners with 6 Ca and 6 Mn. Through its 6 Cl, Ca shares edges with 3 Mn, and corners with 6 Tl. Through its 6 Cl, Mn shares edges with 3 Ca, and corners with 6 Tl.", "The CaCl₂ in the mixture lies 10 meV per atom below a measured form, which is in space group Pnnm (COD 1011280).", "Against the structure on which the magnetic orders were first compared, the lowest one's relaxation strains the crystal by up to 1.9% and shifts atoms by up to 0.29 Å.", "Occupations of the d shells' natural orbitals, out of 1 for each spin, with U = 1.7 eV on Mn: Mn, majority 1.00 × 3, 0.98 × 2 and minority 0.10 × 2, 0.03 × 3.", "The band gap is indirect, from a point near k = (0, 0.34, 0.25) to A. The least direct gap lies at a point near k = (0.05, 0.15, 0.46). Here k is in the reciprocal axes of the conventional cell."]}, "run_times": {"relaxation_and_ground_state": ["The learned potential PET-OMat, first guess at the structure, which DFT may not use (18 atoms): 11 s on 4 vCPUs (AMD EPYC).", "Our DFT code, r²SCAN+U+rVV10 single point, 6 runs (18 atoms, 32 k-points, spin-polarised): 28 s to 2.7 min each on 4 vCPUs (Intel Xeon), summing to 8.5 min.", "Our DFT code, r²SCAN+U+rVV10 single point, 19 runs (spin-polarised): from 9 s (18 atoms, 75 k-points, light settings) to 90 s (36 atoms, 48 k-points, light settings) on 16 vCPUs, summing to 10 min.", "Our DFT code, r²SCAN+U+rVV10 search for the lowest filling of the orbitals (18 atoms, 12 k-points, spin-polarised, light settings): 3.1 min on 4 vCPUs (Intel Xeon).", "Our DFT code, r²SCAN+U+rVV10 relaxation, 7 runs (spin-polarised): from 25 s (18 atoms, 108 k-points, 3 steps) to 2.2 min (36 atoms, 48 k-points, 7 steps) on 16 vCPUs (Intel Xeon), summing to 8.2 min.", "Our DFT code, r²SCAN+U+rVV10 single point, 2 runs (spin-polarised, light settings): 20 s (18 atoms, 75 k-points) and 2.5 min (36 atoms, 54 k-points) on 16 vCPUs.", "Our DFT code, r²SCAN+U+rVV10 single point with band energies, 4 runs (18 atoms, spin-polarised): from 15 s (18 k-points, bands at 10 k-points) to 62 s (75 k-points, bands at 41 k-points) on 16 vCPUs, summing to 2.2 min.", "Our DFT code, r²SCAN+U+rVV10+SOC single point with band energies (18 atoms, 18 k-points, bands at 10 k-points): 45 s on 16 vCPUs (Intel Xeon).", "Together these used 7.2 vCPU-hours."]}}